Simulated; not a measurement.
{"material": "amorphous Al₅₈Si₂₁La₁₂Ba₉ oxide", "family": "silicate glasses and oxynitrides", "design": {"base": "Al", "second": "Ba", "second_percent": 9, "third": "La", "third_percent": 12, "fourth": "Si", "fourth_percent": 21, "nitrogen": 0}, "nominal_atomic_percent": {"Al": 22.66, "Ba": 3.52, "La": 4.69, "O": 60.94, "Si": 8.2}, "method": "One cell of this glass, which learned potentials quenched from the melt and DFT then relaxed. One cell's values scatter about the glass's. Springs kept the hot anions from pairing. So fast a quench leaves more disorder than a real glass has, and the composition may really crystallise or unmix. VASP then calculated the cells in r²SCAN+rVV10 at one k-point, without spin. A cell counts as relaxed if no force is over 0.15 eV/Å. A learned potential proposes how the ions follow a strain or a field, and directions in which it slides are pinned. That can leave one cell's modulus a fifth too high. The moduli are Voigt's averages, an upper bound. Neighbours are counted within 1.32 times the cation's usual distance to its three nearest anions, and their means are over the cations. The mean bond length averages each kind of bond's median. The formation energy is from the elements' crystals and molecules, whose runs had their own cutoff and k-meshes, with no correction. The electrons' responses are plain r²SCAN's. The spectrum is of independent electrons on a finer mesh, with the empty bands raised by HSE06's shift. Tauc's line is fitted where α is 30,000 to 200,000 per cm, and no gap is given where it ends well below the cells' lowest transitions. The index is at 633 nm, from ε∞ in a finite field, with that spectrum's dispersion.", "check_against_measurements": {"summary": "Against measurements on dense films and bulk glasses of oxides and oxynitrides, this method's mean error, and its root-mean-square error in a change, were: density 1% low and 5% (45 cases); Young's modulus 18% low and 21% (29 cases); index 1% high and 3% (34 cases); dielectric constant κ 3% low and 37% (76 cases); Tauc gap 13% low and 23% (31 cases, and 1 with no value). Over amorphous materials of all sorts, they were 1% high and 2% for 50 bond lengths, and 1% high and 13% for 53 coordination numbers. No formation energy or thermal conductivity was compared.", "properties": {"density": {"bar": "met", "least_change_taken_as_resolved": "12%"}, "Young's modulus": {"bar": "missed, with an error in a change of 21% (23% among films), against a bar of 11% and 64% for predicting no change", "least_change_taken_as_resolved": "26%"}, "refractive index": {"bar": "missed, with an error in a change of 4.1% among films, against a bar of 3.5% and 19% for predicting no change", "least_change_taken_as_resolved": "7%"}, "dielectric constant κ": {"bar": "missed, with an error in a change of 37% (45% among films), against a bar of 15% and 90% for predicting no change", "least_change_taken_as_resolved": "57%"}, "Tauc gap": {"bar": "missed, with an error in a change of 23%, against a bar of 9% and 39% for predicting no change", "least_change_taken_as_resolved": "26%"}, "mean bond length": {"bar": "missed, with an error in a change of 2.7% among films, against a bar of 2% and 22% for predicting no change", "least_change_taken_as_resolved": "4%"}, "mean coordination number": {"bar": "missed, with an error in a change of 13% (15% among films), against a bar of 10% and 69% for predicting no change", "least_change_taken_as_resolved": "17%"}}}, "atoms_in_the_cell": {"Al": 23, "Ba": 3, "La": 5, "O": 61, "Si": 8}, "density_g_per_cm3": 3.64, "youngs_modulus_gpa": 93.708, "mean_coordination": 4.821, "mean_bond_length_angstrom": 2.02, "formation_energy_ev_per_atom": -3.249, "static_dielectric_constant": 9.19, "refractive_index": 1.684, "tauc_gap_ev": 6.138, "bulk_modulus_gpa": 73.492, "shear_modulus_gpa": 36.392, "electronic_dielectric_constant": 2.792, "hse06_gap_between_levels_at_gamma_ev": 5.471, "failures": [], "structure_from_the_learned_potential": {"cubic_cell_side_angstrom": 11.037, "positions_angstrom": {"Al": [[10.577, 5.902, 4.557], [9.127, 4.79, 7.884], [8.529, 10.546, 2.684], [10.992, 2.114, 10.517], [3.706, 4.264, 10.091], [4.308, 3.961, 2.849], [10.75, 8.454, 2.291], [0.682, 8.196, 8.751], [2.387, 8.857, 0.54], [8.98, 4.478, 2.106], [0.069, 6.107, 1.379], [5.113, 3.35, 5.874], [4.839, 6.497, 0.644], [2.664, 9.913, 9.198], [9.411, 1.454, 6.839], [8.047, 10.039, 7.304], [5.425, 8.825, 1.751], [4.039, 1.678, 8.122], [0.928, 0.704, 8.363], [8.557, 1.766, 0.868], [6.966, 2.533, 3.418], [9.813, 10.217, 9.587], [4.473, 9.59, 4.064]], "Ba": [[4.228, 1.133, 0.801], [1.501, 2.816, 5.301], [0.505, 9.523, 5.575]], "La": [[7.055, 2.847, 9.112], [2.767, 7.092, 3.323], [5.601, 6.321, 7.753], [6.529, 6.154, 3.775], [8.438, 6.799, 10.749]], "O": [[4.678, 4.422, 4.543], [4.162, 9.257, 8.55], [7.89, 5.808, 2.035], [9.102, 6.831, 4.827], [2.56, 3.402, 2.932], [2.687, 0.684, 8.568], [0.998, 7.213, 7.34], [1.418, 8.77, 1.998], [7.098, 9.853, 1.72], [8.806, 2.956, 7.604], [2.907, 9.0, 4.581], [3.794, 7.899, 1.083], [10.344, 7.606, 0.804], [5.755, 10.049, 10.501], [1.55, 4.538, 7.222], [1.63, 5.367, 1.482], [7.701, 3.904, 4.436], [5.961, 4.166, 7.169], [7.796, 0.407, 6.23], [0.05, 0.402, 9.94], [0.059, 6.831, 3.079], [9.994, 4.949, 0.794], [3.495, 6.297, 6.718], [1.289, 5.949, 5.119], [10.101, 8.529, 9.21], [1.902, 8.218, 9.99], [6.742, 7.264, 5.869], [5.241, 8.072, 3.413], [2.098, 4.771, 9.702], [4.521, 10.243, 2.418], [5.515, 2.776, 2.499], [0.95, 2.726, 0.799], [0.74, 2.626, 8.957], [8.411, 9.821, 10.537], [4.778, 5.65, 10.155], [7.049, 1.082, 0.18], [1.18, 9.847, 8.124], [10.583, 5.009, 8.857], [10.084, 4.365, 3.599], [3.795, 2.387, 6.548], [3.455, 3.653, 0.687], [9.728, 9.435, 3.282], [8.91, 8.862, 6.39], [4.597, 5.59, 2.169], [6.739, 9.292, 8.147], [7.492, 0.673, 3.65], [9.108, 0.079, 8.199], [2.794, 10.387, 10.892], [7.825, 4.919, 9.314], [8.515, 6.43, 7.473], [4.473, 2.894, 9.33], [5.565, 10.421, 5.157], [0.14, 0.982, 6.811], [6.262, 7.528, 0.743], [9.296, 2.461, 10.531], [9.382, 0.456, 1.552], [8.182, 2.921, 2.107], [9.927, 4.681, 6.004], [6.077, 2.047, 5.06], [9.634, 2.157, 5.144], [5.469, 0.605, 8.388]], "Si": [[6.649, 0.531, 5.08], [8.348, 7.353, 6.163], [1.918, 6.066, 6.663], [5.504, 10.067, 8.835], [9.237, 3.683, 4.91], [0.946, 4.256, 8.733], [1.999, 3.775, 1.415], [7.16, 10.483, 0.194]]}}, "structure_relaxed_by_dft": {"cubic_cell_side_angstrom": 11.013, "positions_angstrom": {"Al": [[10.561, 5.884, 4.543], [9.107, 4.786, 7.866], [8.503, 10.519, 2.702], [10.97, 2.104, 10.498], [3.709, 4.25, 10.063], [4.306, 3.957, 2.824], [10.726, 8.445, 2.292], [0.67, 8.156, 8.734], [2.381, 8.829, 0.535], [8.982, 4.462, 2.091], [0.076, 6.107, 1.364], [5.091, 3.377, 5.866], [4.838, 6.492, 0.632], [2.652, 9.876, 9.17], [9.384, 1.446, 6.827], [8.027, 10.017, 7.297], [5.408, 8.812, 1.748], [4.032, 1.669, 8.096], [0.926, 0.701, 8.341], [8.546, 1.756, 0.875], [6.952, 2.536, 3.414], [9.793, 10.187, 9.572], [4.458, 9.567, 4.068]], "Ba": [[4.224, 1.122, 0.793], [1.488, 2.782, 5.264], [0.489, 9.473, 5.578]], "La": [[7.041, 2.849, 9.112], [2.767, 7.069, 3.316], [5.562, 6.364, 7.74], [6.528, 6.138, 3.759], [8.418, 6.78, 10.72]], "O": [[4.683, 4.43, 4.512], [4.153, 9.216, 8.527], [7.885, 5.786, 2.019], [9.09, 6.813, 4.815], [2.559, 3.413, 2.929], [2.686, 0.666, 8.534], [0.99, 7.187, 7.318], [1.417, 8.754, 1.994], [7.074, 9.835, 1.732], [8.779, 2.957, 7.585], [2.892, 8.97, 4.582], [3.796, 7.89, 1.071], [10.318, 7.603, 0.803], [5.737, 10.031, 10.48], [1.549, 4.514, 7.196], [1.638, 5.369, 1.468], [7.682, 3.907, 4.426], [5.931, 4.203, 7.159], [7.771, 0.412, 6.229], [0.05, 0.394, 9.924], [0.065, 6.817, 3.068], [9.994, 4.933, 0.781], [3.486, 6.284, 6.686], [1.29, 5.93, 5.095], [10.065, 8.498, 9.181], [1.895, 8.181, 9.967], [6.729, 7.268, 5.849], [5.227, 8.058, 3.411], [2.103, 4.757, 9.677], [4.507, 10.229, 2.425], [5.51, 2.768, 2.479], [0.951, 2.712, 0.807], [0.742, 2.611, 8.939], [8.391, 9.796, 10.521], [4.775, 5.642, 10.12], [7.034, 1.083, 0.191], [1.164, 9.813, 8.115], [10.566, 5.002, 8.836], [10.072, 4.353, 3.591], [3.783, 2.4, 6.534], [3.46, 3.651, 0.686], [9.694, 9.403, 3.3], [8.893, 8.855, 6.369], [4.592, 5.588, 2.153], [6.729, 9.246, 8.141], [7.462, 0.678, 3.65], [9.08, 0.083, 8.196], [2.786, 10.357, 10.858], [7.819, 4.916, 9.305], [8.505, 6.426, 7.462], [4.467, 2.868, 9.318], [5.536, 10.408, 5.166], [0.132, 0.974, 6.793], [6.255, 7.529, 0.725], [9.274, 2.456, 10.514], [9.363, 0.44, 1.559], [8.175, 2.911, 2.111], [9.912, 4.673, 5.996], [6.062, 2.067, 5.063], [9.6, 2.141, 5.131], [5.463, 0.596, 8.352]], "Si": [[6.62, 0.546, 5.083], [8.335, 7.343, 6.15], [1.909, 6.042, 6.637], [5.491, 10.037, 8.816], [9.217, 3.672, 4.903], [0.948, 4.24, 8.709], [1.998, 3.775, 1.41], [7.141, 10.457, 0.204]]}}, "run_times": ["melt and quench on the learned potential PET-MAD-S 1.6 (with VASP's single points, to correct its pressure), 6 runs (100 to 102 atoms): 5,603 to 6,930 s each on 4 vCPUs (AMD EPYC, Intel Xeon).", "r²SCAN+rVV10 relaxation in VASP, 6 runs (100 to 102 atoms): 343 to 1,553 s each on 16 vCPUs (AMD EPYC, Intel Xeon).", "r²SCAN response to a field in VASP, 4 runs (100 to 102 atoms): 976 to 1,983 s each on 16 vCPUs (AMD EPYC).", "r²SCAN+rVV10 force constants in VASP, 4 runs (100 to 102 atoms): 529 to 798 s each on 16 vCPUs (AMD EPYC, Intel Xeon).", "r²SCAN+rVV10 elastic constants in VASP, 6 runs (100 to 102 atoms): 633 to 1,314 s each on 16 vCPUs (AMD EPYC, Intel Xeon).", "HSE06 levels in VASP, 4 runs (100 to 102 atoms): 142 to 248 s each on 16 vCPUs (AMD EPYC, Intel Xeon).", "r²SCAN optical spectrum in VASP, 4 runs (100 to 102 atoms): 545 to 1,121 s each on 16 vCPUs (AMD EPYC, Intel Xeon)."]}